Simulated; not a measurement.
{"formula": "Pr2(HPO3)3·H2O", "space_group": "P2_1/c", "property": "elastic stiffness", "method": {"name": "r²SCAN, from the stresses under strains of about 1% with the atoms relaxed, at 0 K", "program": "our DFT code", "known_error": "In our tests of r²SCAN on semiconductors and insulators without moments, the bulk modulus was typically 6% from the measured one (167 crystals), and the shear modulus 4%, mostly too high (57)."}, "notes": ["The constants are the independent ones, in Voigt's notation, with x along a and y in the plane of a and b.", "The first three moduli are a polycrystal's, as Hill's means of Reuss's and Voigt's bounds, and they give the sound speeds and the Debye temperature. The hydrostatic bulk modulus is a single crystal's, in the limit of zero pressure. The minimum conductivity is Cahill's estimate of what vibrations alone would carry in the same solid fully disordered, at high temperature, and isn't the crystal's.", "An elastically stable crystal can still have unstable vibrations.", "With 4f held in the core, any softening from those electrons' order or their response to a strain is left out. In our tests on 19 such crystals of trivalent lanthanides, eight of them elements, the bulk modulus was typically 4% from the measured one.", "The remaining notes are on the crystal's structure and ground state.", "Pr is calculated as trivalent, with its 4f electrons held in the core, so their moment and levels are left out. Its PAW file is pslibrary's, regenerated with an added f projector that was set by agreement with VASP.", "Pr's filled 4f level can really lie above the anions' bands, and narrow the gap greatly.", "The gap in r²SCAN is usually too narrow, unless a real 4f level lies inside it."], "values": {"bulk_modulus_GPa": 53.8, "shear_modulus_GPa": 27.2, "young_modulus_GPa": 69.8, "poisson_ratio": 0.28, "elastically_stable": true, "elastic_constants_GPa": {"C11": 93.0, "C12": 31.3, "C13": 37.9, "C22": 63.5, "C23": 44.1, "C33": 124, "C44": 30.9, "C55": 31.3, "C66": 23.8, "C15": 5.9, "C25": -6.1, "C35": -0.8, "C46": -0.5}, "density_g_per_cm3": 3.71, "hydrostatic_bulk_modulus_GPa": 51.2, "bulk_modulus_bounds_GPa": [51.2, 56.4], "shear_modulus_bounds_GPa": [26.0, 28.4], "universal_anisotropy_index": 0.55, "bulk_over_shear_modulus": 1.98, "young_moduli_along_x_y_z_GPa": [72.5, 42.3, 90.1], "linear_compressibilities_along_x_y_z_per_TPa": [5.95, 11.4, 2.2], "longitudinal_sound_speed_km_per_s": 4.93, "transverse_sound_speed_km_per_s": 2.71, "mean_sound_speed_km_per_s": 3.02, "debye_temperature_K": 392, "minimum_lattice_thermal_conductivity_W_per_m_K": 1.1}, "structure": {"cell": {"a": 9.631, "b": 8.043, "c": 13.609, "beta": 113.49}, "sites": [["Pr", "4e", 0.0903, 0.2131, 0.462], ["Pr", "4e", 0.317, 0.079, 0.2676], ["H", "4e", 0.1439, 0.7453, 0.3336], ["H", "4e", 0.2788, 0.0714, 0.83], ["H", "4e", 0.3056, 0.7296, 0.5212], ["H", "4e", 0.3606, 0.0308, 0.7516], ["H", "4e", 0.4972, 0.1074, 0.0204], ["P", "4e", 0.0447, 0.6158, 0.3286], ["P", "4e", 0.2679, 0.6951, 0.1], ["P", "4e", 0.4446, 0.2488, 0.0542], ["O", "4e", 0.057, 0.1681, 0.1144], ["O", "4e", 0.061, 0.0883, 0.2897], ["O", "4e", 0.14, 0.0362, 0.8796], ["O", "4e", 0.1444, 0.564, 0.0445], ["O", "4e", 0.1925, 0.6719, 0.6434], ["O", "4e", 0.3361, 0.1894, 0.1053], ["O", "4e", 0.3451, 0.1167, 0.7974], ["O", "4e", 0.3431, 0.1556, 0.453], ["O", "4e", 0.4115, 0.6181, 0.1809], ["O", "4e", 0.4179, 0.66, 0.8707]], "relaxed_in": "r²SCAN", "starting_structure": "a calculated one from the Materials Project"}, "ground_state": {"method": "r²SCAN", "program": "our DFT code", "energy_above_hull_meV_per_atom": 29, "magnetic_order_without_4f_moments": "none"}, "run_times": {"this_property": ["Our DFT code, r²SCAN relaxation in a fixed cell for the elastic constants, 9 runs (80 atoms, 24 k-points): from 79 s (8 steps) to 3.6 min (7 steps) on 16 vCPUs (Intel Xeon), summing to 19 min."]}}